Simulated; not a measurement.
{"material": "amorphous Si₇₈Mg₁₄Ge₈ oxide", "family": "silicate glasses and oxynitrides", "design": {"base": "Si", "second": "Mg", "second_percent": 14, "third": "Ge", "third_percent": 8, "fourth": null, "fourth_percent": 0, "nitrogen": 0}, "nominal_atomic_percent": {"Ge": 2.8, "Mg": 4.9, "O": 65.03, "Si": 27.27}, "method": "One cell of this glass, which learned potentials quenched from the melt and DFT then relaxed. One cell's values scatter about the glass's. Springs kept the hot anions from pairing. So fast a quench leaves more disorder than a real glass has, and the composition may really crystallise or unmix. VASP then calculated the cells in r²SCAN+rVV10 at one k-point, without spin. A cell counts as relaxed if no force is over 0.15 eV/Å. A learned potential proposes how the ions follow a strain or a field, and directions in which it slides are pinned. That can leave one cell's modulus a fifth too high. The moduli are Voigt's averages, an upper bound. Neighbours are counted within 1.32 times the cation's usual distance to its three nearest anions, and their means are over the cations. The mean bond length averages each kind of bond's median. The formation energy is from the elements' crystals and molecules, whose runs had their own cutoff and k-meshes, with no correction. The electrons' responses are plain r²SCAN's. The spectrum is of independent electrons on a finer mesh, with the empty bands raised by HSE06's shift. Tauc's line is fitted where α is 30,000 to 200,000 per cm, and no gap is given where it ends well below the cells' lowest transitions. The index is at 633 nm, from ε∞ in a finite field, with that spectrum's dispersion.", "check_against_measurements": {"summary": "Against measurements on dense films and bulk glasses of oxides and oxynitrides, this method's mean error, and its root-mean-square error in a change, were: density 1% low and 5% (45 cases); Young's modulus 18% low and 21% (29 cases); index 1% high and 3% (34 cases); dielectric constant κ 3% low and 37% (76 cases); Tauc gap 13% low and 23% (31 cases, and 1 with no value). Over amorphous materials of all sorts, they were 1% high and 2% for 50 bond lengths, and 1% high and 13% for 53 coordination numbers. No formation energy or thermal conductivity was compared.", "properties": {"density": {"bar": "met", "least_change_taken_as_resolved": "12%"}, "Young's modulus": {"bar": "missed, with an error in a change of 21% (23% among films), against a bar of 11% and 64% for predicting no change", "least_change_taken_as_resolved": "26%"}, "refractive index": {"bar": "missed, with an error in a change of 4.1% among films, against a bar of 3.5% and 19% for predicting no change", "least_change_taken_as_resolved": "7%"}, "dielectric constant κ": {"bar": "missed, with an error in a change of 37% (45% among films), against a bar of 15% and 90% for predicting no change", "least_change_taken_as_resolved": "57%"}, "Tauc gap": {"bar": "missed, with an error in a change of 23%, against a bar of 9% and 39% for predicting no change", "least_change_taken_as_resolved": "26%"}, "mean bond length": {"bar": "missed, with an error in a change of 2.7% among films, against a bar of 2% and 22% for predicting no change", "least_change_taken_as_resolved": "4%"}, "mean coordination number": {"bar": "missed, with an error in a change of 13% (15% among films), against a bar of 10% and 69% for predicting no change", "least_change_taken_as_resolved": "17%"}}}, "atoms_in_the_cell": {"Ge": 2, "Mg": 5, "O": 65, "Si": 28}, "density_g_per_cm3": 2.447, "youngs_modulus_gpa": 64.354, "mean_coordination": 4.029, "mean_bond_length_angstrom": 1.688, "formation_energy_ev_per_atom": -2.881, "static_dielectric_constant": 4.623, "refractive_index": 1.507, "tauc_gap_ev": 5.753, "bulk_modulus_gpa": 33.203, "shear_modulus_gpa": 27.339, "electronic_dielectric_constant": 2.246, "hse06_gap_between_levels_at_gamma_ev": 5.625, "failures": [], "structure_from_the_learned_potential": {"cubic_cell_side_angstrom": 11.325, "positions_angstrom": {"Ge": [[0.417, 7.131, 4.277], [9.586, 8.835, 0.928]], "Mg": [[1.924, 1.2, 4.739], [10.83, 10.401, 5.797], [1.241, 9.313, 2.891], [2.802, 5.976, 2.397], [8.049, 2.237, 10.544]], "O": [[7.387, 6.704, 4.278], [7.894, 6.297, 10.682], [10.205, 2.432, 0.455], [2.351, 10.149, 0.616], [6.956, 1.978, 4.428], [6.458, 1.712, 0.136], [11.112, 6.393, 6.793], [6.201, 4.418, 4.943], [8.76, 7.368, 6.339], [10.053, 6.598, 4.135], [9.927, 10.976, 9.102], [11.317, 9.38, 1.246], [2.732, 7.316, 9.076], [4.025, 2.977, 11.233], [6.888, 5.89, 8.273], [2.28, 10.763, 3.775], [3.222, 9.841, 8.373], [0.853, 10.27, 7.163], [4.128, 0.456, 10.688], [9.083, 7.287, 1.505], [0.559, 9.358, 9.989], [0.252, 8.86, 4.586], [11.183, 3.83, 2.572], [1.433, 7.293, 2.83], [0.167, 3.71, 6.281], [4.679, 11.129, 4.837], [9.386, 8.917, 10.553], [4.246, 9.063, 10.546], [10.141, 1.886, 7.628], [10.219, 8.461, 8.125], [5.16, 7.936, 8.355], [0.293, 0.303, 11.115], [8.788, 8.961, 4.208], [2.115, 2.915, 3.893], [1.872, 5.152, 7.654], [8.85, 0.26, 3.837], [6.849, 5.676, 1.66], [7.859, 1.096, 8.684], [9.187, 4.731, 1.1], [1.359, 5.794, 5.017], [9.13, 10.988, 6.59], [2.217, 4.167, 1.486], [0.159, 1.097, 5.439], [4.657, 2.304, 5.623], [6.819, 2.825, 6.957], [4.351, 5.427, 8.26], [1.37, 2.753, 10.755], [2.56, 4.971, 10.213], [5.47, 6.613, 6.137], [5.68, 0.466, 7.223], [4.177, 6.24, 1.11], [8.787, 2.609, 2.635], [4.98, 6.199, 3.5], [8.732, 10.069, 1.763], [3.043, 9.311, 5.855], [4.846, 10.409, 1.408], [6.632, 10.17, 3.295], [2.974, 0.5, 6.588], [4.239, 8.973, 3.487], [8.079, 3.867, 9.653], [9.388, 5.963, 8.608], [1.094, 1.734, 1.776], [9.383, 2.582, 5.171], [5.426, 2.176, 9.146], [6.027, 8.065, 1.83]], "Si": [[0.407, 1.801, 0.304], [5.071, 1.819, 10.714], [9.264, 0.525, 7.894], [1.36, 3.157, 2.555], [3.536, 10.025, 4.49], [2.399, 10.261, 7.049], [6.168, 2.925, 5.473], [2.857, 5.713, 8.806], [3.922, 10.373, 0.101], [4.539, 0.761, 6.125], [9.836, 3.438, 1.756], [5.467, 9.409, 2.496], [8.514, 1.84, 4.041], [2.613, 3.726, 11.219], [6.456, 1.665, 8.03], [5.498, 6.463, 7.758], [0.852, 10.141, 0.028], [10.372, 9.453, 9.355], [8.235, 10.189, 3.31], [6.01, 5.998, 4.757], [8.032, 5.394, 9.318], [10.671, 2.302, 6.136], [8.232, 6.015, 0.894], [5.489, 6.523, 1.925], [9.826, 7.027, 7.507], [3.834, 8.523, 9.074], [0.802, 5.183, 6.448], [8.768, 7.411, 4.723]]}}, "structure_relaxed_by_dft": {"cubic_cell_side_angstrom": 11.24, "positions_angstrom": {"Ge": [[0.434, 7.108, 4.224], [9.488, 8.775, 0.902]], "Mg": [[1.942, 1.199, 4.727], [10.707, 10.353, 5.731], [1.25, 9.291, 2.853], [2.816, 5.966, 2.422], [8.063, 2.214, 10.524]], "O": [[7.326, 6.589, 4.153], [7.885, 6.274, 10.528], [10.126, 2.402, 0.46], [2.339, 10.051, 0.608], [6.871, 1.916, 4.394], [6.466, 1.695, 0.203], [11.097, 6.415, 6.67], [6.075, 4.351, 4.865], [8.678, 7.236, 6.233], [10.006, 6.516, 4.04], [9.861, 10.914, 9.03], [11.217, 9.304, 1.237], [2.739, 7.264, 9.039], [4.035, 2.983, 0.041], [6.883, 5.859, 8.137], [2.317, 10.688, 3.78], [3.162, 9.781, 8.36], [0.755, 10.179, 7.158], [4.117, 0.489, 10.64], [8.978, 7.233, 1.496], [0.553, 9.248, 9.891], [0.235, 8.835, 4.538], [11.079, 3.81, 2.589], [1.45, 7.295, 2.78], [0.173, 3.713, 6.2], [4.694, 10.915, 4.963], [9.292, 8.856, 10.445], [4.286, 9.017, 10.483], [10.081, 1.9, 7.578], [10.07, 8.392, 8.024], [5.146, 7.91, 8.257], [0.301, 0.288, 11.03], [8.726, 8.862, 4.14], [2.111, 2.928, 3.919], [1.885, 5.119, 7.582], [8.822, 0.254, 3.808], [6.755, 5.602, 1.541], [7.81, 1.127, 8.663], [9.124, 4.698, 1.053], [1.419, 5.762, 4.923], [9.005, 10.949, 6.528], [2.187, 4.171, 1.515], [0.155, 1.093, 5.377], [4.576, 2.222, 5.601], [6.74, 2.817, 6.904], [4.358, 5.395, 8.177], [1.397, 2.721, 10.702], [2.57, 4.912, 10.129], [5.421, 6.59, 6.03], [5.6, 0.481, 7.315], [4.091, 6.234, 1.017], [8.676, 2.602, 2.607], [4.896, 6.124, 3.399], [8.627, 10.019, 1.721], [2.934, 9.169, 5.864], [4.785, 10.354, 1.463], [6.574, 10.094, 3.318], [2.898, 0.462, 6.574], [4.215, 8.841, 3.511], [8.002, 3.812, 9.564], [9.387, 5.829, 8.468], [1.083, 1.725, 1.808], [9.29, 2.592, 5.131], [5.396, 2.269, 9.157], [5.988, 8.008, 1.796]], "Si": [[0.418, 1.777, 0.323], [5.072, 1.845, 10.715], [9.182, 0.552, 7.842], [1.346, 3.156, 2.582], [3.514, 9.884, 4.53], [2.304, 10.154, 7.043], [6.073, 2.869, 5.424], [2.867, 5.667, 8.738], [3.913, 10.315, 0.123], [4.487, 0.702, 6.18], [9.75, 3.421, 1.753], [5.42, 9.325, 2.512], [8.434, 1.821, 4.011], [2.617, 3.716, 11.184], [6.404, 1.715, 8.043], [5.485, 6.438, 7.651], [0.844, 10.034, 0.011], [10.285, 9.381, 9.245], [8.172, 10.113, 3.283], [5.933, 5.932, 4.655], [8.006, 5.332, 9.189], [10.592, 2.307, 6.078], [8.161, 5.97, 0.833], [5.419, 6.474, 1.822], [9.764, 6.948, 7.394], [3.835, 8.472, 9.024], [0.846, 5.165, 6.354], [8.701, 7.303, 4.618]]}}, "run_times": ["melt and quench on the learned potential PET-MAD-S 1.6 (with VASP's single points, to correct its pressure), 6 runs (98 to 100 atoms): 7,437 to 9,885 s each on 4 vCPUs (AMD EPYC).", "r²SCAN+rVV10 relaxation in VASP, 6 runs (98 to 100 atoms): 530 to 1,131 s each on 16 vCPUs (AMD EPYC, Intel Xeon).", "r²SCAN response to a field in VASP, 4 runs (100 atoms): 936 to 1,925 s each on 16 vCPUs (AMD EPYC).", "r²SCAN response to a field in VASP (again, by damped steps, as the Born charges had missed their sum rule), 4 runs (100 atoms): 2,071 to 2,993 s each on 16 vCPUs (AMD EPYC).", "r²SCAN+rVV10 force constants in VASP, 4 runs (100 atoms): 1,185 to 1,568 s each on 16 vCPUs (AMD EPYC).", "r²SCAN+rVV10 elastic constants in VASP, 6 runs (98 to 100 atoms): 1,250 to 2,154 s each on 16 vCPUs (AMD EPYC, Intel Xeon).", "HSE06 levels in VASP, 4 runs (100 atoms): 161 to 259 s each on 16 vCPUs (AMD EPYC, Intel Xeon).", "r²SCAN optical spectrum in VASP, 4 runs (100 atoms): 429 to 936 s each on 16 vCPUs (AMD EPYC)."]}